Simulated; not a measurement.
{"formula": "Ba5Si3F", "space_group": "I4/mcm", "property": "optical response and colour of a metal", "method": {"name": "r²SCAN", "program": "dft", "known_error": "In our tests on 21 metals, its reflectance near 633 nm missed the measured one by 4 percentage points in the median, but by 19 to 28 in copper, TiN and AuAl₂, and in an earlier test by 38 in VN."}, "notes": ["The spectrum is that of independent particles, without local fields or spin–orbit coupling. The free electrons' damping isn't calculated, but taken as 0.1 eV. The transitions between bands are smeared by 0.1 eV, and their lifetimes, which would smooth peaks and dips, are left out.", "A reflectance is a flat surface's at normal incidence, and the colour is that of its mirror reflection in daylight. They and ε are means over polarisations. The film is free-standing and has that mean ε, and the sunlight is AM1.5G. The sphere is far smaller than the wavelength, and a value for a range is a mean over photon energy.", "The lowest plasmon is taken as the first energy at which ε₁ rises through zero with an ε₂ under 2, or under 5 if that zero is sharp. The strongest peak of energy loss can lie far higher. Over 8 eV ε₁ often grazes zero, so the plasmon can be many eV wide, and another zero could have counted. Its energy hasn't been tested against measurement."], "values": {"unscreened_plasma_energy_of_free_electrons_eV": 1.74, "least_unscreened_plasma_energy_over_polarisations_eV": 0.72, "polarisation_of_plasmon_and_onset": "across c", "lowest_plasmon_eV": 8.79, "interband_onset_eV": null, "reflectance_percent": {"450 nm": 37, "550 nm": 44, "633 nm": 46, "650 nm": 47}, "permittivity_at_633_nm": {"ε1": 3.4, "ε2": 15}, "interband_ε2": {"0.5 eV": 3.0, "0.75 eV": 1.9, "1 eV": 2.7, "1.25 eV": 7.2, "1.5 eV": 15, "2 eV": 15, "3 eV": 7.9, "5 eV": 5.2}, "colour_CIELAB": {"L*": 72, "a*": 0, "b*": 8, "C*": 8}, "sunlight_absorbed_by_an_opaque_piece_percent": 60, "daylight_through_a_10_nm_film_percent": 36, "width_of_hyperbolic_range_eV": 0.22, "absorption_of_a_small_sphere_in_water_um2_per_um3": {"400 to 700 nm": 21, "700 to 1350 nm": 3.2}, "mean_interband_ε2_from_800_to_2500_nm": 5.6}, "structure": {"cell": {"a": 8.478, "c": 16.565}, "sites": [["Ba", "4c", 0, 0, 0], ["Ba", "16l", 0.1719, 0.6719, 0.1498], ["Si", "4a", 0, 0, 0.25], ["Si", "8h", 0.4004, 0.9004, 0], ["F", "4b", 0, 0.5, 0.25]], "relaxed_in": "r²SCAN", "starting_structure": "a guess, made by putting other elements into a known structure and scaling its cell"}, "ground_state": {"method": "r²SCAN", "program": "dft", "energy_above_hull_meV_per_atom": 19, "magnetic_order": "none"}, "notes_on_the_results": {"notes": ["The free electrons' plasma energy is 1.74 eV (2.1 across c and 0.7 along c). The plasmon is given for light polarised across c, where the crystal conducts best. That polarisation's ε₁ first rises through zero at 0.62 eV, but with an ε₂ of 3.8 that is too damped to count as a plasmon. With such a loss a zero counts only if its width is under a fifth of its energy, and this one's width is 0.16 eV, which depends on the assumed damping. The lowest zero that is sharp, or has little loss, is the plasmon at 8.79 eV.", "Up to 8 eV, the mean ε₂ of the transitions between bands has a local peak of 18 at 1.8 eV. For light polarised across c, the ε₂ of the transitions between bands is already over 1 at 0.3 eV, the lowest energy that is looked at, so no onset is given. A clear window, in which it stays under 1 just above the plasmon, is looked for only where the plasmon lies under 5 eV.", "At 633 nm, depending on the polarisation, it reflects 44% across c and 49% along c, a contrast of 5 points.", "The absorption of a small sphere of it in water has no strong, clear peak between 0.5 and 5 eV, but rises to 76 μm² per μm³ by 5 eV. The sphere's plasmon needs ε₁ near −3.5 and a small ε₂.", "From 0.3 eV, the lowest energy that is looked at, to 0.52 eV the crystal is hyperbolic: ε₁ is negative for one polarisation and positive for another, and in both larger in size than ε₂. The loss matters least at 0.41 eV, where ε is −18 + 9.7i across c and 9.5 + 4.9i along c. Its upper end is set by the negative ε₁, and just beyond it ε is −5.4 + 5.5i across c."]}, "run_times": {"this_property": ["r²SCAN single point with independent-particle optics (18 atoms, 5×5×5 k-mesh, 278 bands, k·p interpolation between the k-points): 3.4 min on 4 vCPUs (AMD EPYC)."]}}